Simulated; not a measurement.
{"formula": "LaRuSi", "space_group": "P4/nmm", "property": "vacancy", "of": {"defect": "La vacancy", "charge": 0}, "method": {"name": "r²SCAN supercell, relaxed in a fixed cell", "program": "dft", "known_error": "In 25 pure metals the vacancy's energy was 0.3 eV from the measured one on average and up to 1.1 eV off; no alloy or metallic compound was checked, and of magnetic compounds only two oxides, whose O vacancies were 0.3 and 0.9 eV too high."}, "notes": ["It is in a supercell of 48 atoms that repeats every 11.1 Å.", "In the compound the chemical potential of La is at most its element's, and wherever it is lower, the vacancy costs less by as much."], "caution": "Some of these results are doubtful; see the notes after them.", "structure": {"origin_choice": 2, "cell": {"a": 4.246, "c": 7.193}, "sites": [["La", "2c", 0.25, 0.25, 0.3132], ["Ru", "2a", 0.75, 0.25, 0], ["Si", "2c", 0.25, 0.25, 0.8374]], "relaxed_in": "r²SCAN", "starting_structure": "a measured one from the Crystallography Open Database"}, "values": {"formation_energy_with_its_atom_put_in_its_element_eV": 2.95, "the_same_with_no_atom_moved_eV": 3.06, "element_as": "double hcp La (space group P6_3/mmc)", "change_of_net_moment_muB": 0.0}, "ground_state": {"method": "r²SCAN", "program": "dft", "energy_above_hull_meV_per_atom": 0, "magnetic_order": "none"}, "notes_on_the_results": {"notes": ["The energy with no atom moved is rough, since it adds the gain by relaxing as found on the relaxation's coarser k-points.", "Relaxing moves the nearest atoms: 4 Ru by 0.07 Å inwards; 5 Si by between 0.12 Å inwards and 0.03 Å outwards.", "The final run's finer k-points lowered the vacancy's energy by 0.09 eV, which is included. A learned potential (PET-OMat) gave DFT its first guess, and found no other low minimum by pushing the atoms around this vacancy."]}, "run_times": {"this_property": ["The learned potential PET-OMat, relaxations of a supercell with a vacancy (47 atoms, 1 defect position): 37 s on 16 vCPUs (AMD EPYC).", "r²SCAN relaxation in a fixed cell, 2 runs (16 k-points): 20 s (48 atoms, 4 steps) and 27 s (47 atoms, 6 steps) on 16 vCPUs (AMD EPYC).", "r²SCAN single point, 3 runs (47 atoms): from 67 s to 86 s (both of those: 16 k-points, spin-polarised) on 16 vCPUs (AMD EPYC), summing to 3.8 min.", "r²SCAN single point, 3 runs: from 5 s (6 atoms, 128 k-points) to 45 s (47 atoms, 16 k-points) on 4 vCPUs (AMD EPYC), summing to 69 s.", "Together these used 88 vCPU-minutes.", "Its runs, timed or not, include those on the perfect crystal, but not any shared ones behind its element's energy."]}}